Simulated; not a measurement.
{"formula": "La6RuI10", "space_group": "P-1", "property": "relaxed structure and formation energy", "method": {"name": "r²SCAN+rVV10", "program": "our DFT code"}, "notes": ["A learned potential took the relaxation's first steps, and DFT finished it. No distortion of lower symmetry was looked for, except any that an order of spins or orbitals brings, so the crystal may be unstable against one.", "The values with spin–orbit coupling rest on a further run, with no atom moved. All the others leave it out. In our tests on six compounds, our DFT code and VASP differed by 0.01 eV per atom on average in the coupling's effect on the formation energy.", "The hull is built from a list of measured and predicted phases of these elements, in the same method. Most of those were relaxed by a learned potential and then loosely by DFT, which in a few left the potential's cell as it was.", "In our tests the cohesive energies of 22 transition metals missed by 0.4 eV per atom on average, and a compound carries its elements' errors in proportion.", "A label such as La1 counts that element's sites, in the structure's order.", "The formation energy is relative to double hcp La, hcp Ru and solid I₂.", "Our list of phases has no other structure of this formula, so none was compared."], "caution": "Some of these results are doubtful; see the notes after them.", "structure": {"cell": {"a": 8.054, "b": 9.826, "c": 10.128, "alpha": 108.76, "beta": 106.29, "gamma": 97.31}, "sites": [["La", "2i", 0.0238, 0.9016, 0.6961], ["La", "2i", 0.1092, 0.7701, 0.0365], ["La", "2i", 0.3739, 0.1875, 0.1404], ["Ru", "1a", 0, 0, 0], ["I", "2i", 0.0896, 0.8162, 0.3673], ["I", "2i", 0.1913, 0.6282, 0.7254], ["I", "2i", 0.2717, 0.4712, 0.0863], ["I", "2i", 0.3799, 0.2787, 0.4723], ["I", "2i", 0.452, 0.0897, 0.8161]], "relaxed_in": "r²SCAN+rVV10", "before_relaxation": {"source": "a guess, made by putting other elements into another crystal's structure, and relaxing or resizing it with learned potentials", "space_group": "P-1", "cell": {"a": 8.063, "b": 9.953, "c": 10.1, "alpha": 107.31, "beta": 105.49, "gamma": 96.74}, "sites": [["La", "2i", 0.0324, 0.912, 0.7026], ["La", "2i", 0.111, 0.7679, 0.0383], ["La", "2i", 0.3663, 0.1772, 0.1344], ["Ru", "1a", 0, 0, 0], ["I", "2i", 0.0957, 0.8136, 0.3709], ["I", "2i", 0.2063, 0.6406, 0.7334], ["I", "2i", 0.2655, 0.4667, 0.0898], ["I", "2i", 0.3586, 0.276, 0.4615], ["I", "2i", 0.4532, 0.0956, 0.8162]]}}, "values": {"formation_energy_eV_per_atom": -1.516, "energy_above_hull_meV_per_atom": 12, "cohesive_energy_eV_per_atom": 4.26, "band_gap_eV": 0.31, "gap_is_direct": false, "least_direct_gap_eV": 0.34, "density_g_per_cm3": 5.17, "volume_Å3_per_atom": 41.61, "magnetic_order": "none", "formation_energy_with_spin_orbit_eV_per_atom": -1.502, "band_gap_with_spin_orbit_eV": 0.31, "least_direct_gap_with_spin_orbit_eV": 0.34, "dimensions_of_bonding": 3, "is_polar": false, "nearest_neighbours_Å": {"La–Ru": 2.62, "La–I": 3.17}, "neighbours": {"La1": "1 Ru at 2.99 Å, 5 I (1 at 3.18, 2 at 3.22 and 2 at 3.37 Å) and 2 La at 3.97 Å", "La2": "1 Ru at 2.62 Å, 5 I at 3.27 to 3.49 Å and 4 La (1 at 3.94, 2 at 3.97 and 1 at 4.03 Å)", "La3": "1 Ru at 3.00 Å, 5 I at 3.17 to 3.39 Å and 3 La (1 at 3.94, 1 at 4.03 and 1 at 4.12 Å)", "Ru": "6 La (2 at 2.62, 2 at 2.99 and 2 at 3.00 Å, the nearest two 180° apart) [octahedron, uneven bonds]", "I1, I2 and I3": "3 La at 3.17 to 3.49 Å", "I4": "2 La at 3.17 and 3.18 Å (81° apart)", "I5": "4 La (1 at 3.31, 1 at 3.33 and 2 at 3.37 Å)"}, "lowest_mixture_of_other_formulas": [{"formula": "La2I5", "space_group": "P2_1/m", "share_of_atoms": 0.412, "formation_energy_eV_per_atom": -1.727, "structure_is_from": "the Materials Project"}, {"formula": "La3RuI3", "space_group": "P2_1/m", "share_of_atoms": 0.412, "formation_energy_eV_per_atom": -1.273, "structure_is_from": "the Materials Project"}, {"formula": "LaI2", "space_group": "P6_3/mmc", "share_of_atoms": 0.176, "formation_energy_eV_per_atom": -1.654, "structure_is_by_analogy": true}], "energy_above_that_mixture_meV_per_atom": 12}, "notes_on_the_results": {"notes": ["With a gap as narrow as this crystal's, r²SCAN+rVV10 can put the wrong valley lowest, as it does in Ge.", "Through its 5 I, La1 shares edges with 2 La, and corners with 6 La (La–I–La 75 to 170°). Through its 5 I, La2 shares edges with 2 La, and corners with 7 La (La–I–La 75 to 173°). Through its 5 I, La3 shares edges with 3 La, and corners with 5 La (La–I–La 75 to 173°). That count leaves out Ru.", "The LaI₂ in the mixture lies 9 meV per atom below a measured form, which is in space group I4/mmm (COD 1529708).", "No moments survive from a start with parallel spins.", "The band gap is indirect, from the zone-boundary point k = (0.5, 0.5, −0.5) to a point near k = (−0.31, 0.18, 0.53). At their nearest, the two edges' k-points lie 0.24 Å⁻¹ apart. The least direct gap lies at the zone-boundary point k = (0.5, 0.5, −0.5). Here k is in the reciprocal axes of the conventional cell.", "Spin–orbit coupling changes the gap by at most a third, and on average narrows the direct gaps by under a third of the least one, so the bands are taken not to be inverted by it.", "In r²SCAN+rVV10, a gap as narrow as this crystal's is often half the real one, or less."], "on_the_method": {"known_error": "On compounds with a large volume per atom in our tests, it missed measured formation enthalpies by 0.06 eV per atom and volumes by 1.7% on average. Its competing phases and elements may have used any of our builds. Put on one zero, their energies agreed within 0.13 meV per atom in nine of ten, but about one magnetic run in fifty ended in another state."}}, "run_times": {"relaxation_and_ground_state": ["The learned potential PET-MAD, first guess at the structure, which DFT may not use (17 atoms): 16 s on 4 vCPUs (Intel Xeon).", "Our DFT code, r²SCAN+rVV10 single point, 5 runs (17 atoms): from 9 s (3×3×3 k-mesh, light settings) to 47 s (96 k-points) on 16 vCPUs (Intel Xeon), summing to 2.2 min.", "Our DFT code, r²SCAN+rVV10 relaxation, 2 runs (17 atoms): 29 s (80 k-points, 2 steps) and 42 s (36 k-points, 7 steps) on 16 vCPUs (Intel Xeon).", "Our DFT code, r²SCAN+rVV10 single point with band energies, 3 runs (17 atoms, 36 k-points): from 19 s (bands at 141 k-points) to 33 s (bands at 30 k-points) on 16 vCPUs, summing to 85 s.", "Our DFT code, r²SCAN+rVV10+SOC single point with band energies, 2 runs (17 atoms, 3×3×3 k-mesh): 87 s (with a search for the band edges over many further k-points) and 92 s (bands at 15 k-points) on 16 vCPUs (Intel Xeon).", "Together these used 2.1 vCPU-hours."]}}